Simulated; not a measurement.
{"formula": "ScTiAu4", "space_group": "P4/mmm", "property": "Mössbauer parameters", "of": {"nucleus": "197Au"}, "method": {"name": "r²SCAN", "program": "dft", "known_error": "Those of linear gold(I) were 11 to 38% too small, and those of square-planar gold(III) up to 1.9 mm/s off, most of all where the measured one is near zero. These runs use the DFT code's usual PAW data, as the ground state did."}, "notes": ["The hyperfine field rests on the calculated magnetic order, leaves out its orbital and dipolar parts, which can be as large, and isn't given as a value. It has hardly been tested at this nucleus, and may be several times off.", "Spin–orbit coupling is left out, which can move the gradients at and beside Au. In our tests it moved some heavy elements' by next to nothing, and Bi's in Bi₂Se₃ by over half.", "The gradients are those of the magnetic state, whose order, uneven filling of the orbitals or slight distortion can give a site a gradient or an asymmetry that the structure's symmetry forbids.", "The line was fitted to shifts from −1.47 to +2.45 mm/s, so one outside that range may be further off.", "The remaining notes are on the crystal's structure and ground state.", "r²SCAN can give a metal moments that are too large, or that the real one lacks, and can choose the wrong order."], "caution": "The crystal's structure or ground state is in some doubt; see the notes after the results.", "structure": {"cell": {"a": 3.484, "c": 8.674}, "sites": [["Sc", "1a", 0, 0, 0], ["Ti", "1d", 0.5, 0.5, 0.5], ["Au", "2g", 0, 0, 0.3393], ["Au", "2h", 0.5, 0.5, 0.1678]], "relaxed_in": "r²SCAN", "starting_structure": "a calculated one from the Alexandria database"}, "values": {"sites": {"Au1": {"isomer_shift_mm_per_s": null, "quadrupole_splitting_mm_per_s": -0.94, "Vzz_1e21_V_per_m2": -8.84, "asymmetry": 0, "Vzz_axis": "along c (along its bonds to Au and Sc)", "contact_hyperfine_field_T": null}, "Au2": {"isomer_shift_mm_per_s": null, "quadrupole_splitting_mm_per_s": -1.9, "Vzz_1e21_V_per_m2": -17.9, "asymmetry": 0, "Vzz_axis": "along c (along its bonds to Au and Ti)", "contact_hyperfine_field_T": null}}}, "ground_state": {"method": "r²SCAN", "program": "dft", "energy_above_hull_meV_per_atom": 6, "magnetic_order": "antiferromagnetic", "kind_of_order_is_decided_in_this_method": false}, "notes_on_the_results": {"notes": ["The parameters are for atoms at rest. Velocities are for the γ ray of 77.3 keV. The splitting has the sign of eQVzz, for the ground level's tabulated quadrupole moment Q of +547 mb (Stone, IAEA, INDC(NDS)-0833, 2021). A site's number counts its element's sites in the structure's order.", "At Au1 the isomer shift comes out as +3.49 mm/s.", "At Au1 the calculation gives a contact hyperfine field of size 21.0 T.", "At Au2 the isomer shift comes out as +3.95 mm/s.", "At Au2 the calculation gives a contact hyperfine field of size 2.7 T.", "By Löwdin's projections in the DFT code, Au1's d orbitals hold 9.63 electrons, and dxy + dx²−y² − (dxz + dyz)/2 − dz² is +0.03, with z along the axis of Vzz; Au2's d orbitals hold 9.63 electrons, and dxy + dx²−y² − (dxz + dyz)/2 − dz² is +0.03, with z along the axis of Vzz. These counts move charge from anions to cations, so they compare only between sites with like neighbours, and to about 0.03 electron. A positive imbalance makes Vzz more positive, but uneven p orbitals, which aren't counted, often outweigh it.", "The isomer shift is against a source in Pt, from the density at the nucleus by a straight line that is fitted to the measured shifts of 12 sites. It misses those by nearly a fifth of their range, so the shift isn't given as a value.", "The remaining notes are on the crystal's structure and ground state.", "The magnetic order is undecided, since the lowest states are too close to rank with confidence."]}, "run_times": {"this_property": ["r²SCAN single point with electric field gradients (12 atoms, 900 k-points, spin-polarised): 95 s on 16 vCPUs (Intel Xeon).", "r²SCAN single point with electric field gradients on a coarser k-mesh as a check (12 atoms, 392 k-points, spin-polarised): 2.3 min on 4 vCPUs (Intel Xeon).", "r²SCAN single point (12 atoms, 392 k-points, spin-polarised): 26 s on 16 vCPUs (AMD EPYC).", "Together these used 41 vCPU-minutes."]}}